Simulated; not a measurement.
{"formula": "C17H16Cl2FePdS2", "space_group": "P-1", "property": "orbital make-up of the electronic states", "method": {"name": "r²SCAN+rVV10, with Löwdin's projections of the states", "program": "our DFT code", "known_error": "In our tests on 61 crystals, our DFT code and VASP agreed within 0.05 eV on a centre and 1 point on a share nine times in ten, but another choice of orbitals often changes a share by 10 to 60% of itself, and typically moves a centre by 0.1 eV, or by 0.3 for an early metal's d and 0.7 for a metal's p."}, "notes": ["Our DFT code projects the states on free atoms' orbitals, made orthogonal by Löwdin's method, and our own script averages over energy, so counts and shares are approximate.", "A shell's centre is the mean energy of the middle 80% of its filled states, over all its element's atoms, and its marks are the means around their 10% and 90% points. Its count includes its share of the bonds, so a formally empty shell has one too.", "Energies are from the valence-band top, and states are counted down to −12 eV, or −17 for C 2p, S 3p and Cl 3p. A shell may have gaps between its marks, so its centre is a mean and needn't be a level. Weight in a distant band can pull a mark far out, and the centre too.", "The shares of the highest filled and the lowest empty state are means over any states that are degenerate with them. Those within 0.3 eV can differ, since a flatter band nearby can outweigh that state.", "The rest of the states lies in shells that aren't named, such as most elements' outer s, or in no orbital, as between the atoms. Most metals' empty p shells aren't projected on, so their neighbours' counts and shares take in part of that weight."], "caution": "The crystal's structure or ground state is in some doubt; see the notes after the results.", "values": {"filled_shells": {"Fe 3d": {"electrons_per_atom": 6.7, "centre_eV": -0.63, "lower_mark_eV": -3.6, "upper_mark_eV": 0.0}, "Pd 4d": {"electrons_per_atom": 8.9, "centre_eV": -2.33, "lower_mark_eV": -5.0, "upper_mark_eV": -0.9}, "C 2p": {"electrons_per_atom": 3.1, "centre_eV": null, "lower_mark_eV": null, "upper_mark_eV": -1.8}, "H 1s": {"electrons_per_atom": 0.7, "centre_eV": -6.47, "lower_mark_eV": -9.7, "upper_mark_eV": -3.9}, "S 3p": {"electrons_per_atom": 3.9, "centre_eV": null, "lower_mark_eV": null, "upper_mark_eV": -1.6}, "Cl 3p": {"electrons_per_atom": 5.5, "centre_eV": -2.17, "lower_mark_eV": -4.0, "upper_mark_eV": -1.0}}, "shares_within_0.3_eV_of_the_valence_band_top_percent": {"Fe 3d": 80, "C 2p": 17, "the rest": 1}, "shares_within_0.3_eV_of_the_conduction_band_bottom_percent": {"Pd 4d": 36, "Cl 3p": 23, "S 3p": 22, "C 2p": 9, "Fe 3d": 1, "H 1s": 1, "the rest": 7}, "shares_of_the_highest_filled_state_percent": {"Fe 3d": 82, "C 2p": 16, "S 3p": 1, "the rest": 1}, "shares_of_the_lowest_empty_state_percent": {"Pd 4d": 35, "Cl 3p": 23, "S 3p": 22, "C 2p": 9, "Fe 3d": 2, "H 1s": 1, "the rest": 7}}, "structure": {"cell": {"a": 5.806, "b": 8.519, "c": 17.538, "alpha": 91.56, "beta": 95.37, "gamma": 102.8}, "sites": [["Fe", "2i", 0.1742, 0.1126, 0.1979], ["Pd", "2i", 0.0626, 0.6691, 0.2194], ["C", "2i", 0.0155, 0.2292, 0.4828], ["C", "2i", 0.0372, 0.7941, 0.7355], ["C", "2i", 0.0232, 0.8231, 0.4441], ["C", "2i", 0.0554, 0.961, 0.7234], ["C", "2i", 0.0399, 0.9757, 0.1004], ["C", "2i", 0.0489, 0.1411, 0.0875], ["C", "2i", 0.1299, 0.6809, 0.5544], ["C", "2i", 0.1794, 0.0211, 0.3021], ["C", "2i", 0.212, 0.786, 0.4096], ["C", "2i", 0.2044, 0.2896, 0.2818], ["C", "2i", 0.2775, 0.9628, 0.1246], ["C", "2i", 0.3192, 0.6461, 0.5194], ["C", "2i", 0.2882, 0.2298, 0.104], ["C", "2i", 0.3403, 0.1763, 0.3051], ["C", "2i", 0.3622, 0.6988, 0.4468], ["C", "2i", 0.3713, 0.6926, 0.0579], ["C", "2i", 0.4316, 0.1202, 0.1267], ["H", "2i", 0.0996, 0.8063, 0.9292], ["H", "2i", 0.0916, 0.1089, 0.5855], ["H", "2i", 0.1142, 0.1234, 0.9054], ["H", "2i", 0.0954, 0.6357, 0.6102], ["H", "2i", 0.1618, 0.201, 0.4551], ["H", "2i", 0.1782, 0.7371, 0.7562], ["H", "2i", 0.2119, 0.0581, 0.7328], ["H", "2i", 0.1905, 0.6426, 0.0329], ["H", "2i", 0.2748, 0.4165, 0.2751], ["H", "2i", 0.3494, 0.3587, 0.1029], ["H", "2i", 0.4716, 0.5993, 0.066], ["H", "2i", 0.3802, 0.8508, 0.8559], ["H", "2i", 0.4339, 0.5782, 0.5493], ["H", "2i", 0.4654, 0.7847, 0.0229], ["H", "2i", 0.5099, 0.6735, 0.4187], ["H", "2i", 0.471, 0.7998, 0.6787], ["S", "2i", 0.2797, 0.843, 0.3163], ["S", "2i", 0.3736, 0.788, 0.1512], ["Cl", "2i", 0.1381, 0.4947, 0.8844], ["Cl", "2i", 0.252, 0.4198, 0.7087]], "relaxed_in": "r²SCAN+rVV10", "starting_structure": "a measured one from the Crystallography Open Database"}, "ground_state": {"method": "r²SCAN+rVV10", "program": "our DFT code", "energy_above_hull_meV_per_atom": 202, "magnetic_order": "none"}, "notes_on_the_results": {"notes": ["Part of C 2p lies far down, among the s bands, which pull its lower mark down to −11.4 eV, and can pull its centre too, which comes out at −5.64 eV, so neither is given as a value.", "Part of S 3p lies far down, among the s bands, which pull its lower mark down to −9.8 eV, and can pull its centre too, which comes out at −4.79 eV, so neither is given as a value.", "The remaining notes are on the crystal's structure and ground state.", "Its volume ends 5% smaller than in the measured structure from which it began. The calculation leaves out thermal and zero-point expansion.", "In our tests on crystals of molecules, so narrow a gap in r²SCAN+rVV10 was typically 40 to 50% narrower than HSE06's."]}, "run_times": {"this_property": ["Our DFT code, r²SCAN+rVV10 single point with density of states (78 atoms, 45 k-points, 280-point k-mesh for the density of states): 8.8 min on 16 vCPUs (Intel Xeon)."]}}